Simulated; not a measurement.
{"formula": "BaZrTe3", "space_group": "Pnma", "property": "effective masses", "method": {"name": "r²SCAN+rVV10 without spin–orbit coupling or phonons, as the bare bands' conductivity masses, averaged over each edge's carriers at 300 K", "program": "The DFT code and BoltzTraP2 26.3.1", "known_error": "In our tests against HSE06 with spin–orbit coupling, r²SCAN's mean masses were 8% off for the electrons of 12 semiconductors and 13% off for the holes of nine, which were mostly too light."}, "notes": ["A carrier's mass is the harmonic mean over directions.", "The distance to the next band is the least at one k-point, among the states within 0.1 eV of the edge.", "Spin–orbit coupling on its heavy atoms can change the masses markedly.", "Coordinates of k are in the reciprocal axes of the conventional cell.", "The remaining notes are on the crystal's structure and ground state.", "The ground state's band edges weren't searched for again with spin–orbit coupling, so its gap with that may be too wide. The ground state's two gaps alone don't show whether spin–orbit coupling has inverted the bands."], "caution": "Some of these results are doubtful; see the notes after them.", "values": {"electron_mass_mₑ": 0.57, "electron_masses_by_direction_mₑ": {"along b": 0.35, "along a": 0.51, "along c": 2.1}, "electron_density_of_states_mass_mₑ": 1.0, "effective_density_of_conduction_states_at_300_K_per_cm3": 2.6e+19, "conduction_bottom_at": "near k = (0.21, 0, 0.06)", "distance_to_the_next_conduction_band_eV": 0.0, "hole_mass_mₑ": 0.6, "hole_masses_by_direction_mₑ": {"along b": 0.32, "along a": 0.72, "along c": 1.9}, "hole_density_of_states_mass_mₑ": 1.2, "effective_density_of_valence_states_at_300_K_per_cm3": 3.5e+19, "valence_top_at": "near k = (0.05, 0.06, 0.02)", "distance_to_the_next_valence_band_eV": 0.0}, "structure": {"cell": {"a": 9.717, "b": 4.301, "c": 16.042}, "sites": [["Ba", "4c", 0.0661, 0.25, 0.1742], ["Zr", "4c", 0.3377, 0.25, 0.9422], ["Te", "4c", 0.2121, 0.25, 0.7841], ["Te", "4c", 0.3368, 0.25, 0.5062], ["Te", "4c", 0.4719, 0.25, 0.1081]], "relaxed_in": "r²SCAN+rVV10", "starting_structure": "a calculated one from the Alexandria database"}, "ground_state": {"method": "r²SCAN+rVV10", "program": "dft", "energy_above_hull_meV_per_atom": 0, "magnetic_order": "none"}, "notes_on_the_results": {"notes": ["Spin–orbit coupling may invert these bands, which would make these masses false.", "The remaining notes are on the crystal's structure and ground state.", "In r²SCAN+rVV10, a gap as narrow as this crystal's is often half the real one, or less."]}, "run_times": {"this_property": ["r²SCAN+rVV10 single point with band energies, 7 runs (20 atoms, 36 k-points): from 11 s (bands at 2 k-points) to 85 s (bands at 320 k-points) on 16 vCPUs (Intel Xeon), summing to 5.9 min.", "BoltzTraP2, band interpolation and Boltzmann transport (20 atoms, 8 bands, 524 irreducible k-points): 6 s on 4 vCPUs (AMD EPYC).", "Together these used 95 vCPU-minutes."]}}